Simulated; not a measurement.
{"formula": "RbLuGeS3", "space_group": "P2_1/m", "property": "spin–orbit splittings at the band edges", "method": {"name": "r²SCAN with spin–orbit coupling", "program": "dft", "known_error": "In our tests on 11 semiconductors with no atom heavier than tellurium, r²SCAN's split-off energies were typically 5% under the measured ones (in Carrier and Wei, arXiv:cond-mat/0403409), while its gaps are usually too narrow, and its spin splittings have had only one test against measurement (Sakano et al., arXiv:1205.3005)."}, "notes": ["The bands, and so the gap, were made self-consistent with spin–orbit coupling, with no atom moved.", "The crystal has an inversion, which with time reversal keeps every level twofold, so no band's spins are split.", "Coordinates of k are in the reciprocal axes of the conventional cell.", "The remaining notes are on the crystal's structure and ground state.", "The gap in r²SCAN+rVV10 is typically 20 to 30% too narrow, by our tests."], "values": {"r²SCAN_gap_without_the_coupling_eV": 1.41, "r²SCAN_gap_with_the_coupling_eV": 1.4, "valence_top_at": "near k = (0.5, 0.1, −0.5)", "conduction_bottom_at": "Γ", "valence_spin_splitting_meV": 0, "valence_spin_splitting_coefficient_α_eV_Å": 0, "conduction_spin_splitting_meV": 0, "conduction_spin_splitting_coefficient_α_eV_Å": 0}, "structure": {"cell": {"a": 8.377, "b": 3.825, "c": 10.669, "beta": 110.69}, "sites": [["Rb", "2e", 0.2315, 0.25, 0.275], ["Lu", "2e", 0.6325, 0.25, 0.1536], ["Ge", "2e", 0.1331, 0.25, 0.5605], ["S", "2e", 0.1232, 0.25, 0.7739], ["S", "2e", 0.6007, 0.25, 0.8991], ["S", "2e", 0.6679, 0.25, 0.4161]], "relaxed_in": "r²SCAN+rVV10", "starting_structure": "a calculated one from the Open Quantum Materials Database"}, "ground_state": {"method": "r²SCAN+rVV10", "program": "dft", "energy_above_hull_meV_per_atom": 24, "magnetic_order": "none"}, "notes_on_the_results": {"notes": ["Without the coupling, neither edge is a threefold level that lies clear of the other bands, so no split-off energy is given."]}, "run_times": {"this_property": ["r²SCAN single point, 2 runs (12 atoms): 10 s (36 k-points) and 22 s (120 k-points) on 4 vCPUs (AMD EPYC).", "r²SCAN single point with band energies (12 atoms, 36 k-points, bands at 69 k-points): 9 s on 16 vCPUs (AMD EPYC).", "r²SCAN single point with band energies, 3 runs (12 atoms, 36 k-points): from 13 s (bands at 15 k-points) to 23 s (bands at 34 k-points) on 4 vCPUs, summing to 53 s.", "r²SCAN+SOC single point with band energies (12 atoms, 36 k-points, with a search for the band edges over many further k-points): 17 s on 16 vCPUs (AMD EPYC).", "Together these used 13 vCPU-minutes."]}}